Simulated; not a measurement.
{"formula": "Mo2Co3Rh3", "space_group": "P-6m2", "property": "altermagnetism and spin splitting", "method": {"name": "r²SCAN", "program": "dft", "known_error": "Its classing of a given order agreed with a second analysis for all 137 antiferromagnets in our tests, so it is as sure as the calculated order and structure."}, "notes": ["The remaining notes are on the crystal's structure and ground state.", "r²SCAN puts the magnetic metals Cr, Fe and Co too low in energy beside many of their compounds, so one that has been made can seem unstable, most of all where that element is among its competing phases.", "r²SCAN can give a metal moments that are too large, or that the real one lacks, and can choose the wrong order."], "caution": "The crystal's structure or ground state is in some doubt; see the notes after the results.", "values": {"is_altermagnet": false, "largest_spin_moment_within_a_sphere_μB": 1.7}, "structure": {"cell": {"a": 5.322, "c": 4.249}, "sites": [["Mo", "1a", 0, 0, 0], ["Mo", "1d", "1/3", "2/3", 0.5], ["Co", "3j", 0.4985, 0.5015, 0], ["Rh", "3k", 0.8307, 0.1693, 0.5]], "relaxed_in": "r²SCAN", "starting_structure": "a calculated one from the Open Quantum Materials Database"}, "ground_state": {"method": "r²SCAN", "program": "dft", "energy_above_hull_meV_per_atom": 89, "magnetic_order": "antiferromagnetic"}, "notes_on_the_results": {"notes": ["In the calculated order, spins are opposed in 2/3 of the Co–Co pairs at 2.64 Å and in none at 2.69 Å. The real crystal's pattern can be another.", "It isn't an altermagnet, since a translation takes one spin's atoms to the other's, which makes the two spins' bands the same at every k-point. None of the orders that were searched is one.", "The remaining notes are on the crystal's structure and ground state.", "In its magnetic order, a distortion shifts atoms by up to 0.03 Å, which is averaged out in the structure that is given."]}}